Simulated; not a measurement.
{"formula": "Cs2HgPuCl6", "space_group": "Pmmn", "property": "relaxed structure and formation energy", "method": {"name": "r²SCAN+rVV10", "program": "dft", "known_error": "On compounds of Pa to Cm in our tests, with or without rVV10, it missed over 50 measured formation enthalpies by 0.07 to 0.08 eV per atom and 147 volumes by 2.2% on average."}, "notes": ["The values with spin–orbit coupling rest on a further run, with no atom moved and the spins started along c. All the others leave it out. With Pa to Cm we haven't tested the coupling's effect on the formation energy against measurement, and it can differ much between functionals and between programs.", "The hull is built from a list of measured and predicted phases of these elements, in the same method. Most of those were relaxed by a learned potential and then loosely by DFT, which in a few left the potential's cell as it was.", "In our tests the cohesive energies of Th to Cm missed by up to 1 eV per atom.", "The density takes Pu's mass number as 244.", "A label such as Cl1 counts that element's sites, in the structure's order.", "Our list of phases has no other structure of this formula, so none was compared.", "A partly filled 5f shell has several states in r²SCAN, and a calculation can end in one that is up to 0.1 eV per atom above the lowest, with another gap and another ranking of the magnetic orders.", "The moments on plutonium are the spins alone, without the orbital moment, which opposes the spin and is usually as large or larger. The real moments on plutonium, and their order, may be quite different, or they may vanish.", "Plutonium has no stable isotope, so this crystal is radioactive.", "Its gap is called direct or indirect in the zone of the magnetic cell, which is twice as large as the crystal's primitive cell and folds its bands. r²SCAN puts the filled 5f levels of plutonium too high and the empty ones too low, so the real gap may be much wider than r²SCAN's, as it was by 1.5 to 2 eV in our tests of three dioxides.", "r²SCAN+rVV10 can choose the wrong magnetic order, or give one to a crystal that really has none."], "caution": "Some of these results are doubtful; see the notes after them.", "structure": {"origin_choice": 2, "cell": {"a": 7.413, "b": 11.139, "c": 9.282}, "sites": [["Cs", "4e", 0.25, 0.011, 0.1997], ["Hg", "2a", 0.25, 0.25, 0.6713], ["Pu", "2b", 0.25, 0.75, 0.8176], ["Cl", "4e", 0.25, 0.5157, 0.8231], ["Cl", "4f", 0.4935, 0.25, 0.3721], ["Cl", "4f", 0.5007, 0.25, 0.9842]], "relaxed_in": "r²SCAN+rVV10", "before_relaxation": {"source": "a calculated one from the Alexandria database", "space_group": "Pmmn", "origin_choice": 2, "cell": {"a": 7.621, "b": 11.558, "c": 10.11}, "sites": [["Cs", "4e", 0.25, 0.0227, 0.1786], ["Hg", "2a", 0.25, 0.25, 0.6557], ["Pu", "2b", 0.25, 0.75, 0.8279], ["Cl", "4e", 0.25, 0.524, 0.8312], ["Cl", "4f", 0.5013, 0.25, 0.3472], ["Cl", "4f", 0.5123, 0.25, 0.986]]}}, "values": {"formation_energy_eV_per_atom": -2.007, "energy_above_hull_meV_per_atom": 113, "cohesive_energy_eV_per_atom": 3.39, "band_gap_eV": 0.55, "gap_is_direct": false, "least_direct_gap_eV": 0.66, "density_g_per_cm3": 4.0, "volume_Å3_per_atom": 38.32, "magnetic_order": "antiferromagnetic", "kind_of_order_is_decided_in_this_method": true, "net_moment_μB_per_formula_unit": 0.0, "formation_energy_with_spin_orbit_eV_per_atom": -2.008, "band_gap_with_spin_orbit_eV": 0.63, "dimensions_of_bonding": 3, "is_polar": false, "nearest_neighbours_Å": {"Pu–Cl": 2.59, "Hg–Cl": 3.28, "Cs–Cl": 3.51}, "neighbours": {"Cs": "9 Cl at 3.51 to 3.84 Å", "Hg": "6 Cl (2 at 3.28, 2 at 3.31 and 2 at 3.45 Å)", "Pu": "6 Cl (2 at 2.59 and 4 at 2.61 Å) [PuCl₆ octahedron, angles 88 to 94°]", "Cl1": "1 Pu at 2.61 Å, 1 Hg at 3.28 Å and 3 Cs (1 at 3.51 and 2 at 3.71 Å)", "Cl2": "1 Pu at 2.59 Å, 1 Hg at 3.31 Å and 2 Cs at 3.59 Å", "Cl3": "1 Pu at 2.61 Å, 1 Hg at 3.45 Å and 4 Cs (2 at 3.81 and 2 at 3.84 Å)"}, "lowest_mixture_of_other_formulas": [{"formula": "Cs3PuCl6", "space_group": "C2/c", "share_of_atoms": 0.667, "formation_energy_eV_per_atom": -2.456, "structure_is_by_analogy": true}, {"formula": "HgCl", "space_group": "I4/mmm", "share_of_atoms": 0.2, "formation_energy_eV_per_atom": -0.738, "structure_is_from": "the Materials Project"}, {"formula": "PuCl3", "space_group": "P6_3/m", "share_of_atoms": 0.133, "formation_energy_eV_per_atom": -2.514, "structure_is_from": "the Materials Project"}], "energy_above_that_mixture_meV_per_atom": 113}, "notes_on_the_results": {"notes": ["DFT reaches this structure both by itself and after a learned potential has taken the relaxation's first steps. No distortion of lower symmetry was looked for, except any that an order of spins or orbitals brings, so the crystal may be unstable against one.", "Through its 6 Cl, Hg shares corners with 6 Pu. Through its 6 Cl, Pu shares corners with 6 Hg. That count leaves out Cs.", "The crystal's strongest bonds, judged by their lengths, formed layers before its relaxation, and now form a three-dimensional network. A bond that joins them, Hg–Cl, has shortened from 3.66 to 3.31 Å.", "The formation energy is relative to bcc Cs, solid Hg, distorted δ-Pu (not its usual form, antiferromagnetic in r²SCAN+rVV10, unlike the real metal) and Cl₂ molecules.", "Spin–orbit coupling changes the gap by at most a third, and on average narrows the direct gaps by under a third of the least one, so the bands are taken not to be inverted by it. Its band edges weren't searched for again with spin–orbit coupling, so its gap with that may be too wide."]}, "run_times": {"relaxation_and_ground_state": ["The learned potential PET-OMat, first guess at the structure, which DFT may not use (20 atoms): 11 s on 4 vCPUs (AMD EPYC).", "r²SCAN+rVV10 single point, 2 runs (20 atoms, 12 k-points, spin-polarised): 3.6 to 4.0 min each on 4 vCPUs (Intel Xeon).", "r²SCAN+rVV10 single point, 16 runs (spin-polarised): from 56 s (20 atoms, 24 k-points, light settings) to 3.4 min (40 atoms, 16 k-points, light settings) on 16 vCPUs (Intel Xeon), summing to 29 min.", "r²SCAN+rVV10 relaxation, 6 runs (spin-polarised): from 94 s (20 atoms, 18 k-points, 2 steps) to 8.0 min (20 atoms, 12 k-points, 16 steps) on 16 vCPUs (Intel Xeon), summing to 24 min.", "r²SCAN+rVV10 single point with band energies, 4 runs (40 atoms, spin-polarised): from 2.7 min (12 k-points, bands at 14 k-points) to 6.4 min (30 k-points, bands at 36 k-points) on 16 vCPUs (Intel Xeon), summing to 21 min.", "r²SCAN+rVV10+SOC single point with band energies (40 atoms, 12 k-points, bands at 14 k-points): 25 min on 16 vCPUs (Intel Xeon).", "Together these used 27 vCPU-hours."]}}